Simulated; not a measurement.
{"formula": "Sr8IrPd2", "space_group": "C2/m", "property": "orbital make-up of the electronic states", "method": {"name": "r²SCAN+rVV10, with Löwdin's projections of the states", "program": "our DFT code", "known_error": "In our tests on 61 crystals, our DFT code and VASP agreed within 0.05 eV on a centre and 1 point on a share nine times in ten, but another choice of orbitals often changes a share by 10 to 60% of itself, and typically moves a centre by 0.1 eV, or by 0.3 for an early metal's d and 0.7 for a metal's p."}, "notes": ["Our DFT code projects the states on free atoms' orbitals, made orthogonal by Löwdin's method, and our own script averages over energy, so counts and shares are approximate.", "A shell's centre is the mean energy of the middle 80% of its filled states, over all its element's atoms, and its marks are the means around their 10% and 90% points. Its count includes its share of the bonds, so a formally empty shell has one too.", "Energies are from the Fermi level, and states are counted down to −12 eV. A shell may have gaps between its marks, so its centre is a mean and needn't be a level. Weight in a distant band can pull a mark far out, and the centre too.", "Densities of states are of both spins, and are converged to about 5%, except beside narrow peaks and in dips. Those at the Fermi level are averaged over about 0.1 eV, so beside a steep edge they take in its tail.", "The rest of the states lies in shells that aren't named, such as most elements' outer s, or in no orbital, as between the atoms. Most metals' empty p shells aren't projected on, so their neighbours' counts and shares take in part of that weight.", "The empty d shell of Sr is projected on for the shares, and not for the counts.", "The d shell of Sr is wide enough to take in part of the neighbours' states, so its weight at the Fermi level can be too high.", "These states are calculated without spin–orbit coupling, which would split Ir 5d."], "values": {"filled_shells": {"Ir 5d": {"electrons_per_atom": 9.0, "centre_eV": -1.76, "lower_mark_eV": -2.1, "upper_mark_eV": -1.4}, "Pd 4d": {"electrons_per_atom": 9.7, "centre_eV": -2.62, "lower_mark_eV": -3.2, "upper_mark_eV": -2.0}}, "states_at_the_fermi_level_per_eV_per_atom": 0.55, "mean_states_per_eV_per_atom_in_ranges_from_the_fermi_level": {"−1.5 to 0 eV": 0.56, "−0.3 to 0 eV": 0.6, "0 to 0.3 eV": 0.68, "0 to 1.5 eV": 0.93}, "shares_at_the_fermi_level_percent": {"Sr 4d": 66, "Pd 4d": 3, "Ir 5d": 2, "the rest": 29}, "states_at_the_fermi_level_per_eV_per_atom_of_its_element": {"Sr 4d": 0.49, "Ir 5d": 0.14, "Pd 4d": 0.085}}, "structure": {"cell": {"a": 14.241, "b": 7.862, "c": 8.138, "beta": 90.14}, "sites": [["Sr", "4i", 0.1946, 0, 0.8846], ["Sr", "4i", 0.2875, 0, 0.3981], ["Sr", "8j", 0.0373, 0.2407, 0.2555], ["Ir", "2a", 0, 0, 0], ["Pd", "4i", 0.0963, 0, 0.5458]], "relaxed_in": "r²SCAN+rVV10", "starting_structure": "a calculated one from the Alexandria database"}, "ground_state": {"method": "r²SCAN+rVV10", "program": "our DFT code", "energy_above_hull_meV_per_atom": 95, "magnetic_order": "none"}, "notes_on_the_results": {"notes": ["Within 1.5 eV of the Fermi level the density of states, per eV and atom and averaged over about 0.1 eV, is highest (1.16) at the upper end of that range. Within 1.5 eV of the Fermi level it is lowest (0.50) at −1.05 eV."]}, "run_times": {"this_property": ["Our DFT code, r²SCAN+rVV10 single point with density of states, 2 runs (11 atoms, 5×5×5 k-mesh, 800-point k-mesh for the density of states): 56 to 78 s each on 16 vCPUs.", "Of these, the runs added for the analysis of the shells (methods run: r²SCAN+rVV10) used 21 vCPU-minutes.", "Of these, the runs added for the analysis of the Fermi level (methods run: r²SCAN+rVV10) used 15 vCPU-minutes.", "A calculation may also rest on runs that weren't added for it."]}}